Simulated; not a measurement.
{"formula": "Fe4NiPt", "space_group": "Pmmm", "property": "magnetic ground state among collinear orders", "method": {"name": "r²SCAN", "program": "dft", "known_error": "On metals of V to Ni other than oxides and halides in our tests, it told rightly whether a magnet has a net moment or is an antiferromagnet in 82 of 96, made strong magnets' net moments 14% too large on average, and gave moments to 13 of 22 that have no magnetic order. Its competing phases and elements may have used any of our builds. Put on one zero, their energies agreed within 0.13 meV per atom in nine of ten, but about one magnetic run in fifty ended in another state."}, "notes": ["The moments are spins alone, and a site's is that within a sphere whose radius is about 0.4 of its atom's shortest bond.", "A label such as Fe1 counts that element's sites, in the structure's order.", "The values with spin–orbit coupling rest on a further run, with no atom moved and the spins started along c. All the others leave it out.", "Moments that are too large can reverse the polarisation's sign, as they do in iron.", "r²SCAN puts the magnetic metals Cr, Fe and Co too low in energy beside many of their compounds, so one that has been made can seem unstable, most of all where that element is among its competing phases.", "In our tests r²SCAN made most magnetic metals' net moments too large, a few by over half. A weak moment can be several times too large, and even a large one may not be real."], "caution": "Some of these results are doubtful; see the notes after them.", "values": {"magnetic_order": "ferromagnetic", "kind_of_order_is_decided_in_this_method": true, "net_moment_μB_per_formula_unit": 13.0, "magnetisation_T": 2.02, "site_moments_μB": {"Fe1": 3.08, "Fe2": 3.02, "Ni": 0.9, "Pt": 0.43}, "spin_polarisation_at_fermi_level_percent": -56, "with_spin_orbit": {"sizes_of_spin_moments_μB": {"Fe": 3.05, "Ni": 0.9, "Pt": 0.42}, "net_spin_moment_μB_per_formula_unit": 12.97}, "without_it_on_the_same_k_points": {"sizes_of_spin_moments_μB": {"Fe": 3.05, "Ni": 0.9, "Pt": 0.43}, "net_spin_moment_μB_per_formula_unit": 12.99}, "list_of_orders": [{"order": "parallel spins", "energy_meV_per_magnetic_atom": 0}, {"order": "spins opposed in none of the Fe1–Fe2 pairs at 2.51 Å, none of the Fe2–Fe2 pairs at 2.71 Å and all of the Fe1–Fe1 pairs at 3.13 Å", "energy_meV_per_magnetic_atom": 14.1}, {"order": "spins opposed in none of the Fe1–Fe2 pairs at 2.51 Å, 1/3 of the Fe2–Fe2 pairs at 2.71 Å and none of the Fe1–Fe1 pairs at 3.13 Å", "energy_meV_per_magnetic_atom": 52}, {"order": "spins opposed in all of the Fe1–Fe2 pairs at 2.51 Å, 1/3 of the Fe2–Fe2 pairs at 2.71 Å and all of the Fe1–Fe1 pairs at 3.13 Å", "energy_meV_per_magnetic_atom": 291}]}, "structure": {"cell": {"a": 2.711, "b": 3.223, "c": 8.578}, "sites": [["Fe", "2q", 0, 0, 0.3181], ["Fe", "2t", 0.5, 0.5, 0.1575], ["Ni", "1a", 0, 0, 0], ["Pt", "1h", 0.5, 0.5, 0.5]], "relaxed_in": "r²SCAN", "starting_structure": "a calculated one from the Alexandria database"}, "ground_state": {"method": "r²SCAN", "program": "dft", "energy_above_hull_meV_per_atom": 61}, "notes_on_the_results": {"notes": ["By their coarse meshes of k-points, the list's energies can be several meV off.", "The polarisation is averaged over about 0.1 eV, and is negative since it favours the minority spin.", "This is the lowest state found from 34 collinear starts. The list's distances and energies, per Fe or Ni atom, are from rougher runs with fewer k-points, on the structure relaxed from parallel spins. With the two compared states relaxed and with the full k-points, the best other state lies 13.6 meV per Fe or Ni atom higher. The best other state turns over less often than the simplest orders do, as with two layers up and two down, or unevenly, as with one spin in four. Against parallel spins, the lowest of the simplest lies at +63 meV per Fe or Ni atom in the rougher runs. The list leaves out further states, from +63 up."]}}